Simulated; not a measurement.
{"formula": "CeVO4", "space_group": "I4_1/amd", "property": "the elastic constants, and the bulk, shear and Young's moduli, in a hybrid", "method": {"name": "small strains in a hybrid, starting from the crystal as relaxed in r²SCANh", "program": "dft", "run_in": "r²SCANh", "as_run": ["The DFT code strained the relaxed crystal in r²SCANh. Its stresses aren't corrected for its coarse k-mesh, since we make no such correction for a magnetic insulator."], "by_quantity": ["bulk modulus: r²SCANh, Hill's mean"], "in_general": "The crystal is strained slightly along each independent direction, in the hybrid that relaxed it and its own magnetic order. Each cell's atoms are relaxed on a coarse k-mesh, and r²SCAN's change of stress on a fine one corrects for that, except in a magnetic or correlated insulator, or where a strain nearly closes r²SCAN's gap. The moduli are Hill's means at 0 K. The DFT code relaxes the crystal and each strained cell's atoms, and gives the stresses. Our own scripts combine them and fit the constants."}, "notes": ["The DFT code strained the relaxed crystal in r²SCANh. Its stresses aren't corrected for its coarse k-mesh, since we make no such correction for a magnetic insulator."], "caution": "Some of these results are doubtful; see the notes after them.", "values": {"bulk_modulus_in_GPa": 121, "shear_modulus_in_GPa": 39, "Young's_modulus_in_GPa": 106}, "structure": {"origin_choice": 2, "cell": {"a": 7.381, "c": 6.489}, "sites": [["Ce", "4a", 0, 0.75, 0.125], ["V", "4b", 0, 0.25, 0.375], ["O", "16h", 0, 0.0722, 0.2077]], "relaxed_in": "r²SCANh", "starting_structure": "a measured one from the Crystallography Open Database"}, "notes_on_the_results": {"notes": ["Elastic constants in GPa (atoms relaxed under strains of about 1%, x along a and y in the plane of a and b, averaged over magnetic domains): C₁₁ = 211, C₁₂ = 37.9, C₁₃ = 78.7, C₃₃ = 307, C₄₄ = 40.1, C₆₆ = 8.1.", "A polycrystal, by Hill's mean: bulk modulus 121 GPa, shear modulus 39.3 GPa, Young's modulus 106 GPa, Poisson's ratio 0.35. The crystal is so anisotropic that the mean is only a rough guide, since Reuss's and Voigt's bounds put the shear modulus between 25.4 and 53.2 GPa."]}, "run_times": {"this_calculation": ["r²SCANh relaxation in a fixed cell for the elastic constants, 8 runs (24 atoms, 32 k-points, spin-polarised): from 20 min (5 steps) to 2.6 h (8 steps) on 16 vCPUs, summing to 11 h.", "r²SCANh relaxation in a fixed cell for the elastic constants (24 atoms, 32 k-points, spin-polarised, 7 steps): 61 min on 32 vCPUs (Intel Xeon).", "Together these used 202 vCPU-hours."]}}